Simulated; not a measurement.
{"formula": "BiIn3S4", "space_group": "Cc", "property": "point defect", "of": {"defect": "In on Bi's site"}, "method": {"name": "HSE06 supercell at one k-point, with the atoms held where r²SCAN+rVV10 left them after a search in PBEsol, and corrected for its size", "program": "VASP 6.6.1, with our DFT code for the band gap and the permittivities, and pydefect 0.10.1 for the correction", "known_error": "This sort of defect wasn't checked systematically, but donors' levels deeper than 0.1 eV were 0.3 eV from measured ones on average, and anion vacancies' 0.5 eV."}, "notes": ["Charges from +2 to −2 were calculated, in a supercell of 48 atoms whose images lie 10.4 Å apart. There, at one mean-value k-point, away from Γ, VASP relaxed 16 defect structures with PBEsol, and then, with r²SCAN+rVV10, the best at each charge that the defect held. A relaxation stops, often at its first step in the second functional, once it is predicted to gain under 4 meV more in the first or 8 meV in the second, and that gain is counted. One that runs out of steps may have up to 50 meV left. The size correction (after Kumagai and Oba) uses a static permittivity of 15 to 21 by axis.", "This In has no valence electron left to give once the defect's charge is −2, so at +2 the further holes are on the host's atoms. Only the nearest neighbours are listed, so longer bonds may be left out.", "A shallow level's depth isn't the hybrid's own, since the model takes its mass and permittivity from the study in r²SCAN.", "The remaining notes are on the crystal's structure and ground state.", "With spin–orbit coupling a gap in r²SCAN+rVV10 is usually too narrow, so it needn't be nearer the real one than the gap without."], "caution": "The crystal's structure or ground state is in some doubt; see the notes after the results.", "structure": {"cell": {"a": 13.401, "b": 7.148, "c": 8.696, "beta": 102.54}, "sites": [["Bi", "4a", 0, 0.0901, 0], ["In", "4a", 0.0297, 0.3911, 0.7802], ["In", "4a", 0.278, 0.0822, 0.6333], ["In", "4a", 0.3022, 0.3843, 0.287], ["S", "4a", 0.1734, 0.3974, 0.6315], ["S", "4a", 0.1995, 0.0974, 0.3321], ["S", "4a", 0.3701, 0.2204, 0.0705], ["S", "4a", 0.453, 0.2276, 0.7365]], "relaxed_in": "r²SCAN+rVV10", "starting_structure": "a calculated one from the Alexandria database"}, "values": {"host_band_gap_eV": 1.2, "stable_charges": [2, 1, 0], "transition_levels": [{"charges": "+2/+1", "above_valence_band_eV": 1.16, "below_conduction_band_eV": 0.04, "kind": "shallow donor"}, {"charges": "+1/0", "above_valence_band_eV": 1.19, "below_conduction_band_eV": 0.01, "kind": "shallow donor"}]}, "ground_state": {"method": "r²SCAN+rVV10", "program": "our DFT code", "energy_above_hull_meV_per_atom": 118, "magnetic_order": "none"}, "notes_on_the_results": {"notes": ["VASP then ran HSE06 on five of the defect's structures and on the perfect cell, with the atoms held. Those are the states that were stable in r²SCAN or might become so, and the hybrid hasn't tested any other charge. The valence-band top is the perfect cell's highest level, moved by r²SCAN's step from its k-point to the true top, and the gap of 1.2 eV is HSE06's by our DFT code. These values leave out spin–orbit coupling, which narrows the ground state's gap by 0.13 eV.", "As the Fermi level rises through the gap, the defect's charge goes from +2 to +1, then 0. (+2/+1) is shallow: no deeper state of its electron was found, and a hydrogen-like model with a calculated band mass of 0.25 free-electron masses binds it by roughly 0.044 eV. (+1/0) is shallow: no deeper state of its electron was found, and a hydrogen-like model with a calculated band mass of 0.25 free-electron masses binds it by roughly 0.011 eV. No negative state was found to be stable in the gap (though the crossing (+2/−1) lies only 0.22 eV inside the conduction band).", "Counting from the valence-band top, the study from r²SCAN+rVV10's energies, in the same gap, has (+2/+1) shallow, about 0.044 eV from the conduction-band bottom by a hydrogen-like model; (+1/0) shallow, about 0.011 eV from the conduction-band bottom by a hydrogen-like model.", "At a charge of +2, it has 3 S at 2.51 to 2.55 Å and 1 In at 2.77 Å, where Bi had 1 S at 2.62 Å and 2 In at 2.89 to 2.96 Å (of which 1 In is now 3.64 Å away), and lies 0.9 Å off the site, and one S atom has moved 1.6 Å towards the defect's site.", "The remaining notes are on the crystal's structure and ground state.", "Spin–orbit coupling narrows the gap in r²SCAN+rVV10 little, if at all. In our tests on such compounds of Pb, Bi or Po, that gap was typically 20 to 30% narrower than HSE06's, which may itself be too wide."]}, "run_times": {"this_property": ["Our DFT code, r²SCAN single point, 2 runs (16 atoms): 21 s (30 k-points) and 37 s (120 k-points) on 4 vCPUs (Intel Xeon).", "Our DFT code, r²SCAN single point with band energies, 3 runs (16 atoms): from 15 s (48 k-points, bands at 4 k-points) to 47 s (72 k-points, bands at 22 k-points) on 4 vCPUs, summing to 1.8 min.", "Our DFT code, HSE06 single point with band energies (16 atoms, 36 k-points, bands at 1 k-point): 1.9 min on 16 vCPUs (AMD EPYC).", "Our DFT code, r²SCAN DFPT Γ-point phonons, permittivity and Born charges with their ground state (16 atoms, 72 k-points, 180-point k-mesh for the density and further k-points of its own for the field's response): 5.4 min on 16 vCPUs (Intel Xeon).", "pydefect, finite-size charge corrections, 20 runs: 2 to 3 s each on 4 vCPUs, summing to 42 s.", "Its runs, timed or not, include those on the perfect crystal, and the semilocal search for the defect's structures."]}}